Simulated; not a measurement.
{"formula": "CaAg2HgCl6", "space_group": "R3", "property": "band gap", "method": {"name": "HSE06, without phonons or spin–orbit coupling, but for the values that name the coupling", "program": "dft", "known_error": "In our tests on 80 compounds of Cu or Ag, HSE06 missed the measured gap by 0.35 eV on average, and was usually too narrow."}, "notes": ["The change that spin–orbit coupling makes to the gap is from HSE06 made self-consistent with it."], "values": {"band_gap_eV": 2.89, "gap_type": "direct", "valence_top_at": "Γ", "conduction_bottom_at": "Γ", "least_direct_gap_eV": 2.89, "band_gap_with_spin_orbit_eV": 2.84, "least_direct_gap_with_spin_orbit_eV": 2.84}, "structure": {"cell": {"a": 6.838, "c": 18.256}, "sites": [["Ag", "3a", 0, 0, 0], ["Ag", "3a", 0, 0, 0.4977], ["Ca", "3a", 0, 0, 0.6999], ["Hg", "3a", 0, 0, 0.203], ["Cl", "9b", 0.0247, 0.3502, 0.2707], ["Cl", "9b", 0.0298, 0.6725, 0.7729]], "relaxed_in": "r²SCAN+rVV10", "starting_structure": "a calculated one from the Alexandria database"}, "ground_state": {"method": "r²SCAN+rVV10", "program": "dft", "energy_above_hull_meV_per_atom": 36, "band_gap_eV": 1.86, "band_gap_with_spin_orbit_eV": 1.81, "magnetic_order": "none"}, "run_times": {"this_property": ["HSE06 single point with band energies (10 atoms, 50 k-points, bands at 2 k-points): 50 s on 16 vCPUs (Intel Xeon).", "HSE06 single point (10 atoms, 16 k-points): 16 s on 16 vCPUs (Intel Xeon).", "HSE06+SOC single point (10 atoms, 16 k-points): 72 s on 16 vCPUs (Intel Xeon).", "Together these used 37 vCPU-minutes."]}}